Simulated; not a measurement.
{"formula": "Na3PS4", "space_group": "P-42_1c", "property": "the phonon spectrum, its stability, and the vibrational entropy and zero-point energy", "method": {"name": "harmonic phonons, starting from the crystal as relaxed in r²SCAN", "program": "dft", "settings": {"functional": "r2SCAN"}, "run_in": "r²SCAN", "as_run": ["Harmonic phonons with r²SCAN, by frozen waves at 6 distinct wavevectors, interpolated by phonopy from a superlattice that is at least 13 Å across. The LO–TO splitting is from Born charges and ε∞ found by perturbation theory with r²SCAN."], "by_quantity": ["standard entropy: r²SCAN, harmonic, at 298 K", "heat capacity: r²SCAN, harmonic, at constant volume, at 298 K", "highest phonon at Γ without LO–TO splitting: r²SCAN, harmonic"], "in_general": "Force constants come from frozen waves, after relaxing the crystal again if the functional is another, and the LO–TO splitting from Born charges. Anharmonicity is left out, so a structure that heat keeps stable can have imaginary modes. Soft modes depend strongly on the cell, and therefore on the functional. Nine in ten simple crystals' entropies lie within 6% of measured ones (76 tests; CRC Handbook; Robie and Hemingway, 1995). The DFT code gives the forces and Born charges. Our own scripts find the force constants and frequencies at the calculated wavevectors. phonopy interpolates between them, and the scripts sum over its modes."}, "notes": ["Harmonic phonons with r²SCAN, by frozen waves at 6 distinct wavevectors, interpolated by phonopy from a superlattice that is at least 13 Å across. The LO–TO splitting is from Born charges and ε∞ found by perturbation theory with r²SCAN.", "Dispersion: every mode's frequency in cm⁻¹ along three lines from Γ, in the reciprocal axes of the conventional cell, up to the wave that doubles the primitive cell. A point with * is interpolated. At ζ = 0 the modes have the field of a long wave along that line."], "structure": {"cell": {"a": 6.925, "c": 7.114}, "sites": [["Na", "2a", 0, 0, 0], ["Na", "4d", 0, 0.5, 0.0844], ["P", "2b", 0, 0, 0.5], ["S", "8e", 0.151, 0.1914, 0.3349]], "relaxed_in": "r²SCAN", "starting_structure": "a measured one from the Crystallography Open Database"}, "values": {"has_no_imaginary_phonon_by_r²SCAN": true, "lowest_optical_phonon_at_Γ_(negative_if_imaginary)_by_r²SCAN_in_cm⁻¹": 28, "highest_phonon_at_Γ_without_the_LO_shift_by_r²SCAN_in_cm⁻¹": 560, "lowest_phonon_among_the_waves_that_double_the_cell_(negative_if_imaginary)_by_r²SCAN_in_cm⁻¹": 31, "most_imaginary_phonon_(negative_or_0_if_there_is_none)_by_r²SCAN_in_cm⁻¹": 0, "top_of_the_phonon_spectrum_by_r²SCAN_in_cm⁻¹": 562, "mean_phonon_frequency_by_r²SCAN_in_cm⁻¹": 217, "ratio_of_the_lowest_phonon_gap's_upper_edge_to_its_lower_(1_if_there_is_no_gap)_by_r²SCAN": 1.09, "zero-point_energy_by_r²SCAN_in_meV_per_atom": 40.4, "vibrational_entropy_at_298_K_by_r²SCAN_in_J/(K·mol_of_atoms)": 31.0, "harmonic_heat_capacity_at_298_K_by_r²SCAN_in_J/(K·mol_of_atoms)": 22.2}, "notes_on_the_results": {"notes": ["Stability: no mode is imaginary at the wavevectors that were calculated, and the interpolation finds none between them, though it can miss a weak instability to a uniform strain.", "At Γ the optical modes are at 28 (×2), 77 (×2), 78, 94, 98 (×2), 99, 118 (×2), 126 (×2), 126, 144, 154 (×2), 155, 158 (×2), 168, 173, 174, 199 (×2), 201 (×2), 209, 211, 228, 228, 271, 271, 283 (×2), 284 (×2), 411, 412, 526, 527 (×2), 559 and 560 (×2) cm⁻¹. That is without the field of a longitudinal wave, with which the highest is 562 cm⁻¹. No mode elsewhere is higher.", "On the zone's boundary, where a wave doubles the cell, the lowest mode at each point is 31 cm⁻¹ at Z, 37 cm⁻¹ at X, 40 cm⁻¹ at M, 48 cm⁻¹ at R and 64 cm⁻¹ at A. The softest has 65% of its kinetic energy on Na and 32% on S, and moves the atoms mostly perpendicular to c. Na moves furthest.", "Branches, with each element's share of their kinetic energy: 34 from 0 to 245 cm⁻¹ (52% Na, 43% S); 6 from 268 to 296 cm⁻¹ (86% S, 11% P); 2 from 411 to 412 cm⁻¹ (100% S); 6 from 526 to 562 cm⁻¹ (64% P, 36% S). The widest gap between them spans 115 cm⁻¹. The lowest gap runs from 245 to 268 cm⁻¹, and the frequency of its upper edge is 1.09 times that of its lower edge.", "The mean frequency is 217 cm⁻¹. By element it is 138 for Na, 408 for P and 229 for S. At 298 K the root-mean-square displacement along one axis, averaged over all directions, is 0.197 Å for Na, 0.115 Å for P and 0.141 Å for S.", "The zero-point energy is 40.4 meV per atom, and the vibrational free energy, with it, is −9 meV per atom at 298 K, −134 at 600 K and −358 at 1000 K. At 298 K the entropy is 31.0 and the heat capacity at constant volume 22.2 J/(K·mol of atoms), which is 89% of 3R. These leave out anharmonicity and thermal expansion.", "Along (ζ, 0, 0), ζ = 0: 0 (×3), 28, 28, 77, 78, 86, 94, 98, 99, 107, 118, 119, 126, 126, 134, 144, 154, 155, 155, 158, 159, 168, 173, 174, 199, 201 (×2), 209, 211, 215, 228, 228, 271, 271, 283, 284, 284, 296, 411, 412, 526, 527, 559, 560, 560, 562; ζ = 1/4*: 25, 27, 33, 53, 55, 70, 80, 92, 93, 93, 100, 110, 113, 118, 128, 130, 133, 135, 148, 152, 157, 158, 167, 169, 173, 174, 190, 193, 199, 201, 212 (×2), 235, 241, 270, 271, 282, 283, 285, 292, 411, 412, 530, 531, 553, 554, 561, 562; ζ = 1/2: 37 (×2), 52 (×2), 79 (×2), 86 (×2), 92 (×2), 105 (×2), 119 (×2), 127 (×2), 132 (×2), 144 (×2), 158 (×2), 168 (×2), 172 (×2), 183 (×2), 200 (×2), 213 (×2), 244 (×2), 271 (×2), 281 (×2), 287 (×2), 412 (×2), 540 (×2), 542 (×2), 562 (×2).", "Along (ζ, ζ, 0), ζ = 0: as above; ζ = 1/4*: 23, 45, 46, 61, 66, 74, 80, 88, 90, 96, 99, 112, 116, 122, 124, 129, 131, 137, 145, 150, 155, 160, 167, 170, 172, 174, 179, 184, 195, 199, 219, 224, 237, 239, 270, 272, 280, 285, 286, 287, 411, 412, 532, 533, 549, 551, 559, 561; ζ = 1/2: 40 (×2), 73 (×2), 83 (×2), 87 (×2), 92 (×2), 96 (×2), 128 (×2), 131 (×2), 134 (×2), 149 (×2), 151 (×2), 161 (×2), 167 (×2), 176 (×2), 192 (×2), 228 (×2), 245 (×2), 272 (×2), 275 (×2), 287 (×2), 412 (×2), 537 (×2), 543 (×2), 558 (×2).", "Along (0, 0, ζ), ζ = 0: 0 (×3), 28 (×2), 77 (×2), 78, 98 (×2), 99, 109, 118 (×2), 126 (×2), 126, 144, 154 (×2), 155, 158 (×2), 173, 174, 198, 199 (×2), 201 (×2), 209, 211, 228, 228, 271, 282, 283 (×2), 284 (×2), 411, 412, 527 (×2), 559, 560, 560 (×2); ζ = 1/4*: 15 (×2), 39 (×2), 49, 69 (×2), 92, 97 (×2), 99, 115, 117 (×2), 127, 128 (×2), 148, 148, 154 (×2), 160 (×2), 162, 171, 181, 199 (×2), 201 (×2), 215, 219, 228, 229, 272, 279, 282 (×2), 284 (×2), 411, 412, 531 (×2), 555 (×2), 559, 560; ζ = 1/2: 31 (×2), 37 (×2), 73 (×2), 85 (×2), 86 (×2), 119 (×2), 119 (×2), 128 (×2), 130 (×2), 154 (×2), 155 (×2), 161 (×2), 165 (×2), 198 (×2), 201 (×2), 220 (×2), 229 (×2), 274 (×2), 282 (×2), 285 (×2), 412 (×2), 538 (×2), 545 (×2), 560 (×2)."]}, "run_times": {"this_calculation": ["r²SCAN single point (16 atoms, 4×4×4 k-mesh): 24 s on 4 vCPUs (Intel Xeon).", "r²SCAN single point, 57 runs: from 8 s (16 atoms, 4×4×4 k-mesh) to 44 s (32 atoms, 32 k-points) on 16 vCPUs (Intel Xeon), summing to 18 min.", "r²SCAN DFPT permittivity and Born charges with their ground state (16 atoms, 48 k-points, further k-points of its own for the field's response): 15 s on 16 vCPUs (Intel Xeon).", "phonopy, phonon spectrum and thermal properties from given force constants (16 atoms): 2 s on 4 vCPUs (AMD EPYC).", "phonopy, phonon dispersion from given force constants (16 atoms): 2 s on 4 vCPUs (AMD EPYC).", "Together these used 5.0 vCPU-hours."]}}